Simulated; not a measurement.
{"formula": "Sr3IBr5", "space_group": "Cmmm", "property": "electric field gradients and quadrupole couplings", "method": {"name": "r²SCAN+rVV10", "program": "dft", "known_error": "In our tests on 74 crystals, 83 quadrupole couplings of various elements lay typically 10% from the measured ones, and within 25% four times in five, though small ones can be far off."}, "notes": ["The gradients are for atoms at rest. Vzz is the tensor's principal value of largest size. A coupling is the size of eQVzz/h, for the isotope's tabulated quadrupole moment Q (Stone, IAEA, INDC(NDS)-0833, 2021). A site's number counts its element's sites in the structure's order.", "Spin–orbit coupling is left out, which can move the gradients at and beside I. In our tests it moved some heavy elements' by next to nothing, and Bi's in Bi₂Se₃ by over half.", "The remaining notes are on the crystal's structure and ground state.", "The gap of a halide in r²SCAN+rVV10 is typically 25 to 35% too narrow, by our tests.", "With spin–orbit coupling a gap in r²SCAN+rVV10 is usually too narrow, so it needn't be nearer the real one than the gap without."], "caution": "Some of these results are doubtful; see the notes after them.", "structure": {"cell": {"a": 9.908, "b": 30.892, "c": 4.689}, "sites": [["Sr", "2a", 0, 0, 0], ["Sr", "2c", 0.5, 0, 0.5], ["Sr", "4i", 0, 0.3375, 0], ["Sr", "4j", 0, 0.1773, 0.5], ["I", "4i", 0, 0.1044, 0], ["Br", "4h", 0.1962, 0, 0.5], ["Br", "4i", 0, 0.2388, 0], ["Br", "4i", 0, 0.4359, 0], ["Br", "8q", 0.1953, 0.3315, 0.5]], "relaxed_in": "r²SCAN+rVV10", "starting_structure": "a calculated one from the Alexandria database"}, "values": {"sites": {"Sr1": {"Vzz_1e21_V_per_m2": -2.18, "asymmetry": 0.51, "isotope": "87Sr", "quadrupole_coupling_size_MHz": 16.0, "highest_NQR_line_MHz": 2.62}, "Sr2": {"Vzz_1e21_V_per_m2": 2.27, "asymmetry": 0.24, "isotope": "87Sr", "quadrupole_coupling_size_MHz": 16.8, "highest_NQR_line_MHz": 2.78}, "Sr3": {"Vzz_1e21_V_per_m2": -1.97, "asymmetry": 0.93, "isotope": "87Sr", "quadrupole_coupling_size_MHz": 14.5, "highest_NQR_line_MHz": 2.24}, "Sr4": {"Vzz_1e21_V_per_m2": 1.12, "asymmetry": 0.68, "isotope": "87Sr", "quadrupole_coupling_size_MHz": 8.29, "highest_NQR_line_MHz": 1.33}, "I": {"Vzz_1e21_V_per_m2": -12.3, "asymmetry": 0.85, "isotope": "127I", "quadrupole_coupling_size_MHz": 205, "highest_NQR_line_MHz": 55.6}, "Br1": {"Vzz_1e21_V_per_m2": -8.46, "asymmetry": 0.24, "Vzz_axis": "along b", "isotope": "79Br", "quadrupole_coupling_size_MHz": 63.2, "highest_NQR_line_MHz": 31.9}, "Br2": {"Vzz_1e21_V_per_m2": -7.67, "asymmetry": 0.44, "Vzz_axis": "along a", "isotope": "79Br", "quadrupole_coupling_size_MHz": 57.3, "highest_NQR_line_MHz": 29.6}, "Br3": {"Vzz_1e21_V_per_m2": -8.71, "asymmetry": 0.35, "Vzz_axis": "along a", "isotope": "79Br", "quadrupole_coupling_size_MHz": 65.0, "highest_NQR_line_MHz": 33.2}, "Br4": {"Vzz_1e21_V_per_m2": -8.21, "asymmetry": 0.29, "Vzz_axis": "at 85° to its shortest bond (to Sr)", "isotope": "79Br", "quadrupole_coupling_size_MHz": 61.3, "highest_NQR_line_MHz": 31.1}}}, "ground_state": {"method": "r²SCAN+rVV10", "program": "dft", "energy_above_hull_meV_per_atom": 70, "magnetic_order": "none"}, "notes_on_the_results": {"notes": ["By Löwdin's projections, Br1's p orbital along the axis of Vzz holds 1.87 electrons, and the two across it 1.80 each on average; Br3's p orbital along the axis of Vzz holds 1.87 electrons, and the two across it 1.80 each on average; Br4's p orbital along the axis of Vzz holds 1.87 electrons, and the two across it 1.80 each on average. These counts move charge from anions to cations, so they compare only between sites with like neighbours, and to about 0.03 electron. In our tests an imbalance of under 0.2 electron followed the gradient poorly.", "Where the asymmetry is near 1, Vzz's sign and axis say little."]}, "run_times": {"this_property": ["r²SCAN+rVV10 single point with electric field gradients (18 atoms, 56 k-points): 18 s on 16 vCPUs (Intel Xeon).", "r²SCAN+rVV10 single point (18 atoms, 56 k-points): 20 s on 16 vCPUs (Intel Xeon).", "Together these used 10 vCPU-minutes."]}}